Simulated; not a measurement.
{"formula": "CsNdS2", "space_group": "R-3m", "property": "Seebeck coefficient against doping and temperature", "of": {"carriers": "electrons"}, "method": {"name": "Boltzmann equation at a constant relaxation time, on HSE06's bands without spin–orbit coupling, as our own script fitted them to its levels and r²SCAN's", "program": "Our DFT code and BoltzTraP2 26.3.1", "known_error": "In our only tests with gaps over 1 eV in r²SCAN, on three oxides and TiCoSb, whose gaps reach 2.2 eV, it fell short of all 14 measured coefficients, typically by a third. Those tests were with spin–orbit coupling. Our checks add no k-points between the lines that a note describes, so a value can occasionally be off by several times what they show, above all where many bands cross near an edge, as in a supercell."}, "notes": ["Each mass is that of one parabolic band with as many electrons and the same conductivity or Seebeck coefficient.", "The values without an axis are for grains of all orientations side by side.", "While one sign of carrier conducts, the coefficient depends on how the relaxation time changes with energy, and not on its length. The second set of values has scattering in proportion to the density of states, which in doped crystals missed measurements by more, nearly always falling short, and sometimes had the wrong sign.", "The highest power factor is sought among the dopings of 10¹⁷ to 10²¹ per cm³ that give the coefficient the carriers' own sign, and leave the Fermi level within 0.5 eV of the gap.", "Doping only moves the Fermi level in the static crystal's bands, which is crude at 10²¹ per cm³. Phonon drag and polarons are left out, and whether the crystal can be so doped or so heated isn't calculated.", "The remaining notes are on the crystal's structure and ground state.", "Nd is calculated as trivalent, with its 4f electrons held in the core, so their moment and levels are left out. Its PAW file is pslibrary's, regenerated with an added f projector that was set by agreement with VASP.", "The gap in r²SCAN+rVV10 is usually too narrow, but the 4f levels that are left out, above all Pr's and Tb's, can really lie inside a wide gap, and make the real one narrower still."], "caution": "Some of these results are doubtful; see the notes after them.", "values": {"net_doping_per_cm3": [1e+18, 1e+19, 1e+20, 1e+21], "seebeck_coefficient_microvolt_per_K": {"300 K": [-518, -321, -142, -37], "600 K": [-608, -410, -219, -73], "900 K": [-662, -464, -269, -103]}, "seebeck_coefficient_with_scattering_by_density_of_states_microvolt_per_K": {"300 K": [-472, -277, -106, -20], "600 K": [-560, -363, -175, -41], "900 K": [-611, -413, -220, -63]}, "seebeck_coefficient_by_axis_microvolt_per_K": {"a": {"300 K": [-518, -322, -142, -38], "600 K": [-609, -412, -220, -75], "900 K": [-664, -466, -272, -108]}, "c": {"300 K": [-516, -320, -140, -35], "600 K": [-605, -407, -216, -66], "900 K": [-655, -457, -262, -90]}}, "conductivity_over_relaxation_time_1e18_per_ohm_m_s": {"300 K": [0.056, 0.56, 5.6, 50], "600 K": [0.055, 0.55, 5.4, 50], "900 K": [0.053, 0.53, 5.2, 48]}, "conductivity_over_relaxation_time_by_axis_1e18_per_ohm_m_s": {"a": {"300 K": [0.061, 0.61, 6.1, 56], "600 K": [0.06, 0.6, 5.9, 55], "900 K": [0.058, 0.58, 5.8, 55]}, "c": {"300 K": [0.046, 0.46, 4.5, 39], "600 K": [0.044, 0.44, 4.4, 38], "900 K": [0.042, 0.42, 4.1, 36]}}, "fermi_level_above_the_conduction_band_bottom_eV": {"300 K": [-0.09, -0.03, 0.05, 0.28], "600 K": [-0.24, -0.12, 0.02, 0.27], "900 K": [-0.4, -0.22, -0.03, 0.26]}, "conductivity_mass_in_electron_masses": {"300 K": [0.5, 0.5, 0.51, 0.56], "600 K": [0.52, 0.52, 0.52, 0.57], "900 K": [0.53, 0.53, 0.54, 0.58]}, "seebeck_mass_in_electron_masses": {"300 K": [1.2, 1.2, 1.2, 1.2], "600 K": [1.2, 1.2, 1.2, 1.2], "900 K": [1.2, 1.2, 1.2, 1.2]}, "highest_power_factor_over_relaxation_time_1e10_W_per_m_K2_s": {"300 K": 11, "600 K": 31, "900 K": 54}, "doping_at_that_power_factor_per_cm3": {"300 K": 1e+20, "600 K": 3e+20, "900 K": 6e+20}, "seebeck_coefficient_at_that_power_factor_microvolt_per_K": {"300 K": -134, "600 K": -136, "900 K": -139}, "gap_of_these_bands_eV": 3.0}, "structure": {"cell": {"a": 4.206, "c": 24.178}, "sites": [["Cs", "3a", 0, 0, 0], ["Nd", "3b", 0, 0, 0.5], ["S", "6c", 0, 0, 0.2296]], "relaxed_in": "r²SCAN+rVV10", "starting_structure": "a calculated one from the Materials Project"}, "ground_state": {"method": "r²SCAN+rVV10", "program": "our DFT code", "energy_above_hull_meV_per_atom": 0, "magnetic_order_without_4f_moments": "none"}, "notes_on_the_results": {"notes": ["The bands are r²SCAN's, corrected by a fit to HSE06's own levels at 56 k-points. Near the edges the fit misses a point that is left out of it by about 1 meV, on average.", "The bands have a gap of 3.00 eV, against a gap of 2.45 eV in r²SCAN. The 4f electrons of Nd are held in the core. That leaves out their moments, which would scatter the carriers, and their levels, which may lie in the gap and trap them.", "Within 0.3 eV of their bottom, the conduction bands have minima at the zone-boundary point k = (0, 0.5, 1) (3 valleys). Here k is in the reciprocal axes of the conventional cell. Valleys with a barrier of under 15 meV between them count as one. Where two bands cross, the interpolation can make the crossing look like a valley.", "These bands leave out spin–orbit coupling, which our DFT code can't give with the PAW files that we made to hold 4f in the core. It would change the coefficient wherever it splits or moves a band's edge. In VASP's r²SCAN, the bands have a gap of 2.41 eV with it, and a gap of 2.46 eV without.", "The sums count the calculated bands' states within 1.2 eV of the band edges, with BoltzTraP2's limit on the Fermi function's argument (fd._FD_XMAX) set to 60. For the second set, our script finds the mean squared velocity at each energy in bins of 0.005 meV, on up to eight randomly shifted k-meshes.", "BoltzTraP2 interpolated the bands from 1,486 k-points that symmetry leaves distinct, and misses further points near the edges by about 1 meV. The crystal's lattice planes lie up to 8.1 Å apart, so each k-point near a band edge was put on a line of 16 across the zone, at right angles to those planes. As a check, the sums were repeated with lines of half as many, and with a Fourier series that is smoother from one line to the next, each time with other random shifts. That changes the given tables of Seebeck coefficients and conductivities by 1% or less, with a coefficient's size taken as at least 86 μV/K and at most 500."]}, "run_times": {"this_property": ["Our DFT code, r²SCAN single point, 2 runs (4 atoms): 4 s (100 k-points) and 9 s (392 k-points) on 4 vCPUs (AMD EPYC).", "Our DFT code, r²SCAN single point with band energies, 7 runs (4 atoms, 100 k-points): from 5 s (bands at 8 k-points) to 12 s (bands at 164 k-points) on 4 vCPUs (AMD EPYC), summing to 52 s.", "Gaussian-process model of a hybrid's correction to the bands, 3 runs: 1 to 2 s each on 4 vCPUs (Intel Xeon), summing to 4 s.", "Our DFT code, HSE06 single point with band energies, 2 runs (4 atoms, 49 k-points, light settings): 89 s (bands at 20 k-points) and 97 s (bands at 28 k-points) on 16 vCPUs (AMD EPYC).", "Our DFT code, r²SCAN single point with band energies, 5 runs (4 atoms, 100 k-points): from 11 s (bands at 238 k-points) to 13 s (bands at 237 k-points) on 16 vCPUs (Intel Xeon), summing to 61 s.", "BoltzTraP2, band interpolation and Boltzmann transport, 3 runs (4 atoms, 4 bands): from 21 s (750 irreducible k-points) to 29 s (1,486 irreducible k-points) on 4 vCPUs (AMD EPYC), summing to 74 s.", "BoltzTraP2, band interpolation and search for valleys (4 atoms, 4 bands, 303 irreducible k-points): 6 s on 4 vCPUs (AMD EPYC).", "Together these used 76 vCPU-minutes."]}}